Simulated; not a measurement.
{"material": "amorphous SiO₂/largely crystalline HfO₂ with an oxide layer of 50% Na and 50% Ti", "family": "dipole layers between amorphous silica and largely crystalline hafnia", "design": {"dopant": "Ti", "codopant": "Na", "share": 50}, "added_cations_1e14_per_cm2": {"Na": 3.63, "Ti": 3.63}, "method": "Learned potentials made this structure. NEP89 quenched the two films, and PET-MAD relaxed them, and then, with every mass set to 25 u, melted the middle of the stack at 5000 K, held it at 3200 K for 4.5 ps, cooled it to 1400 K in 9 ps and then to 100 K, and relaxed it. r²SCAN at 500 eV (PAW, Γ point, dipole correction) then relaxed it for up to 12 steps, towards 0.12 eV/Å. Atoms tagged 0 stayed where the potentials put them, and those tagged 2 moved as one body. The undoped stacks' and crystalline oxides' values were calculated beforehand in the DFT code, with the same PAW files. A threshold shift is the vacuum step of a blank, which is the same stack with a layer of HfO₂, less this stack's.", "check_against_measurements": "This method missed its check: for six elements, differences between mean shifts were 0.32 V off, where 0.25 was allowed and predicting no change gives 0.44. That supports a large change's direction, and not its size. The other quantities are unchecked. No measured shift was compared for Na. Measured with Ti alone, in other stacks: about +0.25 V for 1 nm of its oxide (Maeng et al., Applied Physics Letters 96, 082905, 2010).", "limits": "There is no silicon channel, gate metal or fixed charge, and the layer was put at the interface by hand. The potentials have no explicit long-range electrostatics. PET-MAD's energies favour large dipoles more than r²SCAN's do, so it probably exaggerates differences between layers. The slab's free faces can set its gap. The melt's height is fixed by an assumed volume for each oxide, which the added thickness mostly repeats.", "note": "This is one small glass. Its step scatters from glass to glass by 0.6 to 1.2 V, depending on the layer, so only the mean of many is a prediction. A state's shares are as the DFT code divides it among the atoms, and another division would give other shares.", "zero_of_the_shifts": "The blank only adds HfO₂ to HfO₂, which should shift nothing, yet its vacuum step lies 0.26 ± 0.05 V from that of the stack with no layer, for an unknown cause. So the zero of these shifts is unsure by about that much, and those from the blank were mostly more negative than the measured ones.", "threshold_shift_of_all_cells_V": {"mean": -0.97, "standard_error": 0.075, "cells": 127, "mean_from_the_stack_with_no_layer": -0.704}, "r2SCAN": {"vacuum_step_hafnia_less_silica_eV": -0.496, "slab_gap_eV": 3.723, "highest_filled_state_shares": {"O": 0.95, "Si": 0.0, "Hf": 0.04, "Na": 0.0, "Ti": 0.0}, "lowest_empty_state_shares": {"O": 0.19, "Si": 0.0, "Hf": 0.04, "Na": 0.0, "Ti": 0.76}, "threshold_shift_V": -0.855, "largest_force_left_eV_per_angstrom": 0.116, "dopants": {"Na": {"effective_coordination_number": 4.31, "oxygen_bond_angstrom": 2.316, "share_of_its_oxygens_on_Si": 0.25, "share_of_its_oxygens_on_Hf": 0.69}, "Ti": {"effective_coordination_number": 4.41, "oxygen_bond_angstrom": 1.876, "share_of_its_oxygens_on_Si": 0.12, "share_of_its_oxygens_on_Hf": 0.69}}, "Si_O_Si_bridges": 46, "oxygens_on_one_Si": 4, "O_O_bonds": 0}, "structure_from_the_learned_potentials": {"cell_angstrom": [10.5, 10.5, 28.0], "elements": "O O O O Si O O Si O Si O Si O O O O O Si Si O O Si Si Si O Si O O O Si O O O Si Si O O O Si O Si O O Si O Si O O Si O O O O O Si O O O O O O Si O Si Si O O O Si O O Si O O Hf O O O O O Hf O Hf Hf O O O Hf Hf O Hf Hf O O Hf Hf O O O O O O O O O Hf O O Hf Hf O O O O O O O Hf O O O Hf Hf Hf O Hf Hf O O O Hf O O O Hf O O O Hf O Hf O Hf O O Na O O O Ti O Ti Na Ti O O O Na Ti Na O O", "tags": "111010101100111010101010011111110101000001110000000000011001110011110001112212122212112122222111111122121221212212112121112111222212211221112122111111111111111111", "positions_angstrom": [[2.743, 5.563, 11.272], [7.825, 8.285, 9.579], [9.867, 1.995, 11.951], [5.884, 2.443, 5.382], [0.846, 1.573, 11.479], [0.564, 1.267, 5.297], [7.404, 1.526, 12.26], [8.22, 1.629, 8.182], [8.743, 5.928, 9.253], [3.982, 5.213, 10.218], [4.979, 0.571, 7.148], [3.121, 4.092, 7.565], [6.99, 9.264, 11.868], [0.6, 9.194, 9.624], [5.735, 8.148, 17.43], [8.508, 2.124, 5.143], [9.469, 8.96, 11.609], [9.2, 8.319, 5.76], [1.571, 8.169, 8.851], [8.0, 7.351, 5.154], [5.586, 1.122, 9.627], [5.835, 0.018, 8.401], [8.064, 8.273, 11.189], [1.862, 1.843, 8.66], [3.276, 1.653, 5.514], [4.441, 7.79, 8.935], [8.393, 1.927, 9.749], [3.18, 5.007, 8.85], [10.467, 5.439, 11.284], [1.308, 6.284, 10.936], [8.259, 4.023, 11.254], [1.182, 6.682, 9.373], [7.012, 6.582, 7.431], [8.873, 5.483, 10.832], [3.934, 6.487, 6.052], [3.063, 8.492, 9.422], [9.583, 1.3, 7.379], [5.411, 6.386, 5.358], [4.66, 1.943, 6.332], [0.157, 7.94, 5.11], [6.974, 6.236, 5.829], [1.155, 10.474, 11.807], [3.195, 1.93, 9.605], [8.455, 2.388, 11.296], [1.915, 0.639, 7.568], [9.534, 1.0, 5.776], [1.792, 3.168, 7.697], [2.84, 7.321, 5.193], [8.152, 7.243, 8.391], [7.395, 0.229, 7.994], [2.162, 9.77, 5.307], [4.149, 7.168, 7.494], [7.429, 4.682, 5.511], [3.195, 5.057, 6.277], [1.643, 8.293, 5.69], [4.63, 1.881, 11.972], [4.857, 6.6, 9.993], [9.048, 9.944, 5.509], [7.467, 2.858, 7.424], [8.118, 6.7, 11.641], [4.854, 3.862, 10.406], [7.189, 10.465, 12.995], [4.41, 3.12, 7.421], [1.981, 0.748, 5.923], [4.591, 2.196, 10.408], [0.762, 1.75, 9.843], [5.487, 9.007, 8.798], [1.901, 2.397, 12.36], [7.337, 3.072, 5.816], [9.196, 7.953, 7.363], [1.437, 8.235, 7.287], [0.511, 9.106, 11.243], [2.245, 0.604, 16.941], [0.387, 3.766, 19.12], [2.176, 0.477, 22.462], [0.424, 6.876, 22.886], [5.557, 3.085, 17.284], [2.18, 9.724, 20.877], [9.166, 8.676, 17.365], [5.677, 9.731, 20.874], [9.176, 0.478, 22.46], [5.677, 7.204, 21.075], [7.179, 1.974, 17.091], [5.676, 0.481, 22.458], [3.98, 5.819, 19.153], [7.75, 7.788, 15.699], [5.676, 1.954, 21.068], [2.18, 9.864, 18.761], [7.428, 8.318, 21.358], [7.427, 4.436, 22.831], [5.676, 5.73, 22.463], [0.428, 3.063, 21.36], [3.928, 4.435, 22.834], [3.909, 0.527, 18.974], [4.312, 5.193, 15.057], [0.475, 1.96, 17.031], [10.237, 0.163, 16.144], [7.062, 2.103, 15.149], [7.502, 8.544, 19.232], [5.538, 4.322, 13.802], [0.427, 4.433, 22.831], [9.177, 7.199, 21.065], [0.505, 8.651, 19.283], [7.43, 6.878, 22.885], [3.988, 7.094, 15.229], [7.428, 3.068, 21.357], [2.177, 7.196, 21.071], [2.308, 8.615, 17.089], [3.926, 8.316, 21.361], [8.969, 4.453, 18.67], [7.427, 9.686, 22.833], [0.425, 9.683, 22.828], [7.339, 3.271, 19.169], [2.177, 1.946, 21.07], [5.76, 0.153, 13.693], [7.158, 5.827, 18.666], [3.925, 6.876, 22.89], [3.915, 1.836, 17.47], [9.178, 1.95, 21.07], [2.224, 3.082, 17.298], [3.909, 3.21, 19.195], [2.307, 4.524, 18.737], [3.926, 3.067, 21.359], [5.588, 4.604, 18.727], [4.983, 5.445, 16.911], [9.328, 9.947, 18.86], [2.176, 5.727, 22.463], [5.676, 4.482, 20.876], [3.926, 1.626, 22.886], [3.928, 9.685, 22.835], [5.607, 2.324, 13.815], [7.426, 1.628, 22.883], [9.174, 9.727, 20.875], [0.408, 0.733, 18.759], [5.729, 9.743, 18.657], [9.178, 4.476, 20.873], [0.427, 1.625, 22.889], [2.169, 5.916, 17.378], [3.836, 7.125, 17.516], [3.86, 8.535, 19.178], [9.176, 5.729, 22.457], [9.114, 2.879, 17.259], [0.428, 8.313, 21.357], [2.179, 4.475, 20.878], [0.854, 2.405, 15.073], [3.641, 10.427, 12.63], [1.293, 7.734, 11.77], [2.488, 4.702, 14.34], [8.353, 10.026, 14.015], [2.226, 2.924, 14.139], [0.216, 8.329, 15.089], [9.124, 9.077, 15.446], [5.507, 8.937, 15.251], [1.517, 9.709, 15.715], [9.209, 6.03, 17.499], [7.626, 0.469, 18.419], [2.513, 9.74, 14.366], [1.991, 7.198, 14.051], [7.773, 7.33, 17.537], [0.471, 7.246, 17.313], [5.524, 0.516, 17.019], [3.875, 2.341, 14.928]]}, "structure_after_r2SCAN": {"cell_angstrom": [10.5, 10.5, 28.0], "elements": "O O O O Si O O Si O Si O Si O O O O O Si Si O O Si Si Si O Si O O O Si O O O Si Si O O O Si O Si O O Si O Si O O Si O O O O O Si O O O O O O Si O Si Si O O O Si O O Si O O Hf O O O O O Hf O Hf Hf O O O Hf Hf O Hf Hf O O Hf Hf O O O O O O O O O Hf O O Hf Hf O O O O O O O Hf O O O Hf Hf Hf O Hf Hf O O O Hf O O O Hf O O O Hf O Hf O Hf O O Na O O O Ti O Ti Na Ti O O O Na Ti Na O O", "tags": "111010101100111010101010011111110101000001110000000000011001110011110001112212122212112122222111111122121221212212112121112111222212211221112122111111111111111111", "positions_angstrom": [[2.722, 5.576, 11.261], [7.795, 8.297, 9.551], [9.769, 1.986, 11.926], [5.884, 2.443, 5.382], [0.752, 1.595, 11.451], [0.564, 1.267, 5.297], [7.251, 1.597, 12.111], [8.22, 1.629, 8.182], [8.75, 5.95, 9.257], [3.968, 5.22, 10.214], [4.979, 0.571, 7.148], [3.121, 4.092, 7.565], [6.895, 9.31, 11.775], [0.557, 9.185, 9.597], [5.385, 8.255, 17.156], [8.508, 2.124, 5.143], [9.403, 9.003, 11.582], [9.2, 8.319, 5.76], [1.551, 8.166, 8.852], [8.0, 7.351, 5.154], [5.586, 1.132, 9.614], [5.835, 0.018, 8.401], [8.003, 8.311, 11.164], [1.862, 1.843, 8.66], [3.276, 1.653, 5.514], [4.423, 7.795, 8.937], [8.392, 1.979, 9.72], [3.168, 5.014, 8.845], [10.439, 5.468, 11.3], [1.284, 6.3, 10.937], [8.222, 4.071, 11.239], [1.166, 6.677, 9.367], [7.012, 6.582, 7.431], [8.847, 5.524, 10.841], [3.934, 6.487, 6.052], [3.042, 8.494, 9.425], [9.583, 1.3, 7.379], [5.411, 6.386, 5.358], [4.66, 1.943, 6.332], [0.157, 7.94, 5.11], [6.974, 6.236, 5.829], [1.087, 10.502, 11.752], [3.192, 1.914, 9.564], [8.381, 2.437, 11.264], [1.915, 0.639, 7.568], [9.534, 1.0, 5.776], [1.792, 3.168, 7.697], [2.84, 7.321, 5.193], [8.152, 7.243, 8.391], [7.395, 0.229, 7.994], [2.162, 9.77, 5.307], [4.149, 7.168, 7.494], [7.429, 4.682, 5.511], [3.195, 5.057, 6.277], [1.643, 8.293, 5.69], [4.477, 1.889, 11.908], [4.842, 6.608, 9.992], [9.048, 9.944, 5.509], [7.467, 2.858, 7.424], [8.077, 6.743, 11.633], [4.85, 3.866, 10.359], [7.009, 10.576, 12.848], [4.41, 3.12, 7.421], [1.981, 0.748, 5.923], [4.571, 2.207, 10.361], [0.737, 1.784, 9.818], [5.464, 9.014, 8.792], [1.783, 2.456, 12.322], [7.337, 3.072, 5.816], [9.196, 7.953, 7.363], [1.437, 8.235, 7.287], [0.446, 9.124, 11.216], [1.875, 0.788, 16.781], [0.074, 3.841, 18.764], [1.846, 0.604, 22.171], [0.094, 7.003, 22.595], [5.267, 3.209, 17.008], [1.85, 9.851, 20.586], [8.834, 8.713, 17.174], [5.347, 9.858, 20.583], [8.846, 0.606, 22.169], [5.347, 7.331, 20.784], [6.898, 2.092, 16.91], [5.346, 0.608, 22.167], [3.652, 5.962, 18.87], [7.421, 7.972, 15.451], [5.346, 2.081, 20.777], [1.88, 10.018, 18.518], [7.098, 8.445, 21.067], [7.097, 4.563, 22.54], [5.346, 5.858, 22.172], [0.098, 3.191, 21.069], [3.598, 4.562, 22.543], [3.622, 0.651, 18.713], [3.995, 5.355, 14.773], [0.161, 2.183, 16.975], [9.774, 0.284, 16.257], [6.852, 2.188, 14.963], [7.136, 8.636, 18.948], [5.219, 4.358, 13.609], [0.097, 4.561, 22.54], [8.847, 7.326, 20.774], [0.195, 8.803, 18.986], [7.1, 7.005, 22.594], [3.647, 7.25, 14.927], [7.098, 3.195, 21.066], [1.847, 7.324, 20.78], [2.003, 8.791, 16.807], [3.596, 8.443, 21.07], [8.625, 4.605, 18.392], [7.097, 9.813, 22.542], [0.095, 9.81, 22.537], [7.005, 3.394, 18.887], [1.847, 2.074, 20.779], [5.57, 0.207, 13.529], [6.82, 5.931, 18.368], [3.595, 7.004, 22.599], [3.628, 1.97, 17.206], [8.848, 2.077, 20.779], [1.944, 3.27, 16.989], [3.587, 3.35, 18.906], [1.998, 4.687, 18.446], [3.596, 3.194, 21.068], [5.25, 4.722, 18.449], [4.584, 5.54, 16.631], [9.064, 10.116, 18.545], [1.846, 5.854, 22.172], [5.346, 4.609, 20.585], [3.596, 1.754, 22.595], [3.598, 9.812, 22.544], [5.322, 2.372, 13.756], [7.096, 1.755, 22.592], [8.844, 9.854, 20.584], [0.13, 0.936, 18.648], [5.409, 9.858, 18.39], [8.848, 4.604, 20.582], [0.097, 1.752, 22.598], [1.804, 6.097, 17.112], [3.494, 7.278, 17.248], [3.522, 8.658, 18.901], [8.846, 5.857, 22.166], [8.78, 3.056, 17.006], [0.098, 8.44, 21.066], [1.849, 4.603, 20.587], [0.508, 2.346, 14.937], [3.499, 10.392, 12.452], [1.234, 7.76, 11.753], [2.16, 4.737, 14.243], [8.193, 10.234, 13.866], [1.933, 2.939, 14.127], [-0.079, 8.588, 14.873], [8.816, 9.258, 15.315], [5.221, 9.023, 15.011], [1.213, 9.944, 15.51], [8.89, 6.147, 17.222], [7.298, 0.581, 18.224], [2.272, 10.041, 14.229], [1.458, 7.106, 14.145], [7.419, 7.454, 17.286], [0.13, 7.422, 17.117], [5.232, 0.637, 16.766], [3.601, 2.343, 14.864]]}, "run_times": ["melt and quench of 2 cells with the learned potential PET-MAD, 64 runs (162 atoms): 1,758 to 5,861 s each on 4 vCPUs (AMD EPYC, Intel Xeon).", "r²SCAN relaxation, 127 runs (162 atoms): 90 to 885 s each on 16 vCPUs (AMD EPYC, Intel Xeon).", "HSE06 single point, 4 runs (162 atoms): 445 to 780 s each on 16 vCPUs (AMD EPYC, Intel Xeon)."]}